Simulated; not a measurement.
{"formula": "Rb2WI2Cl4", "space_group": "I4/mmm", "property": "magnetic ordering temperature, exchange couplings and magnons", "method": {"name": "r²SCAN+U+rVV10 (U = 3 eV on W) fit to collinear orders' energies, with a classical Monte Carlo", "program": "The DFT code and UppASD 6.0.2", "known_error": "On oxides and fluorides with a U it was mostly too low, and came within a quarter of the measured ordering temperature for 7 of 9 in our first test but only 1 of 11 in a second, where it gave 0.1 to 2 times the measured one, and it was far too high for a ferromagnetic iodide."}, "notes": ["The couplings are from the energies of collinear orders, with the relaxed crystal held. 10 runs were made, in cells of up to 36 atoms. The k-meshes have 9 to 27 points.", "The magnons are from linear spin-wave theory without anisotropy.", "The Curie–Weiss temperature is much rougher than an ordering temperature, and can have the wrong sign where couplings compete.", "A coupling's neighbours are the number of such pairs that an atom of its first site has, on average.", "With the same couplings, quantum spins S would have mean-field and Curie–Weiss temperatures (S + 1)/S times as large as these classical ones.", "With a U the couplings and magnons may still be too strong. Classical spins order too low, which can hide that in the temperature.", "The values leave out spin–orbit coupling.", "The remaining notes are on the crystal's structure and ground state.", "The magnetic orders were compared without spin–orbit coupling, which is strong on W, and can change which is lowest.", "r²SCAN+U+rVV10 can choose the wrong magnetic order, or give one to a crystal that really has none."], "caution": "The crystal's structure or ground state is in some doubt; see the notes after the results.", "structure": {"cell": {"a": 7.385, "c": 10.744}, "sites": [["Rb", "4d", 0, 0.5, 0.25], ["W", "2a", 0, 0, 0], ["I", "4e", 0, 0, 0.2604], ["Cl", "8h", 0.2282, 0.2282, 0]], "relaxed_in": "r²SCAN+U+rVV10 (U = 3 eV on W)", "starting_structure": "a calculated one from the Alexandria database"}, "values": {"neel_temperature_K": 21, "mean_field_temperature_K": 28, "curie_weiss_temperature_K": -28, "model_keeps_the_order": true, "magnon_bandwidth_meV": 7.1, "fastest_magnon_speed_km_per_s": 5.8, "slowest_magnon_speed_km_per_s": 4.0, "mean_spins_with_what_they_induce_μB": {"W": 2.0}, "chief_couplings": [{"pair": "W–W", "distance_Å": 7.49, "neighbours": 8, "spins": "opposed", "J_meV": -0.89}]}, "ground_state": {"method": "r²SCAN+U+rVV10", "program": "dft", "energy_above_hull_meV_per_atom": 17, "magnetic_order": "antiferromagnetic"}, "notes_on_the_results": {"notes": ["They are fitted to E = −Σ J e·e over pairs of unit vectors, so a positive J favours parallel spins. There are 2 couplings, out to 7.5 Å, which take in those of longer bonds. Of the couplings, 1 is too small to tell from none, and taken as none. The fit misses the energies by 0.06 meV per spin, where those energies span 7.1 meV per spin.", "All of one atom's couplings add up to: W +7.11 meV. In such a sum each counts as positive where it favours this order. In the model, parallel spins lie 7.1 meV per spin above this order, with the structure held.", "In the model this order is stable against every small turn, so no spiral, canting or other order lies lower.", "The remaining notes are on the crystal's structure and ground state.", "The gap in r²SCAN+U+rVV10 may be too narrow, but a U on Mo or W can also open a gap in a crystal that is really a metal."]}, "run_times": {"this_property": ["r²SCAN+U+rVV10 single point, 2 runs (18 atoms, 3×3×3 k-mesh, spin-polarised): 40 to 46 s each on 4 vCPUs (Intel Xeon).", "r²SCAN+U+rVV10 single point, 8 runs (spin-polarised): from 10 s (18 atoms, 18 k-points) to 60 s (36 atoms, 12 k-points) on 16 vCPUs (Intel Xeon), summing to 3.2 min.", "UppASD, classical Heisenberg Monte Carlo temperature scan with the model's ground state and spin waves (2 spins and 8 couplings per cell, supercells of some thousands of spins): 19 s on 16 vCPUs (AMD EPYC).", "Together these used 62 vCPU-minutes."]}}